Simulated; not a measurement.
{"formula": "YNi(SO4)(OH)3", "space_group": "Pnma", "property": "a calculation that gave no result", "of": {"calculation": "magnetocrystalline anisotropy", "settings": {"functional": "r2SCAN", "self-consistent": false}}, "method": {"name": "magnetocrystalline anisotropy, for the crystal as relaxed in r²SCAN+U (U = 2.4 eV on Ni)", "program": "dft"}, "notes": ["The remaining notes are on the crystal's structure and ground state.", "In our tests on oxides of divalent Mn or Ni, the gap in r²SCAN with a U was mostly too narrow, by up to 1.8 eV.", "r²SCAN+U can choose the wrong magnetic order, or give one to a crystal that really has none."], "structure": {"cell": {"a": 6.965, "b": 7.249, "c": 10.301}, "sites": [["Y", "4c", 0.2395, 0.25, 0.1977], ["Ni", "4a", 0, 0, 0], ["H", "4c", 0.23, 0.25, 0.9264], ["H", "8d", 0.0235, 0.0485, 0.7622], ["S", "4c", 0.1205, 0.25, 0.5542], ["O", "4c", 0.0517, 0.25, 0.4171], ["O", "4c", 0.1268, 0.25, 0.9901], ["O", "4c", 0.4602, 0.25, 0.853], ["O", "8d", 0.0467, 0.5665, 0.8081], ["O", "8d", 0.2372, 0.082, 0.576]], "relaxed_in": "r²SCAN+U (U = 2.4 eV on Ni)", "starting_structure": "a measured one from the Crystallography Open Database"}, "ground_state": {"method": "r²SCAN+U", "program": "dft", "energy_above_hull_meV_per_atom": 0, "magnetic_order": "antiferromagnetic"}, "notes_on_the_results": {"notes": ["The anisotropy is not settled, since the spins' response to spin–orbit coupling comes out unstable. An unstable response may be the method's fault, or the calculated collinear order may be no minimum."]}, "run_times": {"this_calculation": ["r²SCAN single point with force-theorem magnetic anisotropy, stopped by an error, 3 runs (52 atoms, 24 k-points, spin-polarised): 90 s to 3.0 min each on 16 vCPUs (AMD EPYC), summing to 6.3 min."]}}